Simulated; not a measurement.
{"material": "amorphous Sc₀.₉Y₀.₁O₁.₅ on 4H-SiC", "family": "amorphous insulators on GaN and silicon carbide", "design": {"channel": "4H-SiC", "host": "Sc", "guest": "Y", "share": 0.1, "nitrogen": 0}, "what": "one cell of amorphous Sc₀.₉Y₀.₁O₁.₅", "formula": "Sc38Y4O63", "method": "Quenched from the melt with the learned potential PET-MAD, which also gave the vibrations, and relaxed with its cell in r²SCAN (our DFT code). The gap with vibrations is from one snapshot, so its difference from the gap at rest is noisy. A gap is at Γ. It passes over one filled level for every 20 anions, and up to as many empty ones that are spread over fewer than ten atoms. Our DFT code is version 0.2.0, and VASP is version 6.6.1, in our patched build r10. PET-MAD gives forces in two ways, as the gradient of its energy and by a quicker direct prediction, which needn't agree with it. This cell was quenched with the gradient, and the glasses in the method's own check against measurements with the direct forces. The optical permittivity is from r²SCAN in VASP.", "check_against_measurements": {"summary": "Barriers for holes were compared with 18 photoemission values from three groups, mostly of simple oxides on GaN. A change of insulator within one group's values was 0.63 eV off, against 1.03 eV for predicting no change, but among the metal oxides alone it was hardly better than predicting no change. Barriers for electrons failed the same check (1.6 eV off, no better than no change), and oxynitrides, the interface's own dipole and the other properties are unchecked.", "properties": {"barrier for holes": {"bar": "missed, with an error in a change of 0.63 eV, where 0.5 was allowed and predicting no change gives 1.03", "least_change_taken_as_resolved": "0.65 eV"}}, "failed": {"barrier for electrons": "an error in a change of 1.63 eV, against a bar of 0.50 and 1.60 for predicting no change"}}, "known_limit": "Against 12 measured cases on GaN and SiC, ten of this method's conduction edges were within about 0.8 eV, as often high as low. MgO's was about 3 eV too low, and that of an oxide of Al and Ti 1.5 eV too high. So a change in the barrier for electrons between insulators was no better than predicting none.", "caveats": ["By our own rule, a cell is partly crystallised if its cations' strongest Bragg peak is over half a perfect crystal's. Glassy ones have 0.15 to 0.4 of it, and some lie between.", "The hybrid's gaps of these glasses can miss those of real films by about 2 eV either way. Silica's is 9.9 eV against a measured 8.9 (Afanas'ev and Stesmans, 2000), and MgO's barriers on GaN are 2.3 eV for holes and 0.1 for electrons, against a measured 1.2 and 2.8 (Supardan and colleagues, 2019)."], "quench_ps": 13.8, "partly_crystallised": false, "density_g_cm3": 3.841, "optical_permittivity_zz": 4.22, "gap_ev": {"r2scan": 4.304, "hse06": 5.522, "dielectric_dependent_pbe0": 6.156, "dielectric_dependent_pbe0_with_vibrations": 5.703}, "cations": {"Sc": {"anions_around": 5.737, "median_bond_angstrom": 2.106}, "Y": {"anions_around": 7.25, "median_bond_angstrom": 2.331}}, "largest_force_left_ev_angstrom": 0.015, "structure_from_learned_potential": {"lattice_angstrom": [[11.004, 0.0, 0.0], [0.0, 11.004, 0.0], [0.0, 0.0, 11.004]], "sites_fractional": [["O", 0.8233, 0.7858, 0.176], ["Y", 0.9283, 0.38, 0.7633], ["O", 0.8241, 0.4497, 0.2577], ["O", 0.4816, 0.0645, 0.2907], ["O", 0.9162, 0.5713, 0.0303], ["O", 0.0036, 0.8976, 0.3683], ["Sc", 0.7884, 0.4514, 0.0665], ["Sc", 0.0413, 0.2772, 0.1269], ["Sc", 0.7321, 0.4317, 0.5487], ["Sc", 0.3594, 0.7879, 0.2084], ["Sc", 0.1571, 0.9401, 0.4841], ["Sc", 0.0954, 0.7386, 0.3076], ["Sc", 0.8539, 0.9434, 0.2587], ["O", 0.553, 0.1766, 0.7266], ["O", 0.1005, 0.0813, 0.8629], ["O", 0.0451, 0.5576, 0.7212], ["Sc", 0.69, 0.8914, 0.8091], ["O", 0.8569, 0.2746, 0.092], ["O", 0.2348, 0.5749, 0.9303], ["Sc", 0.2917, 0.4424, 0.294], ["O", 0.7823, 0.0048, 0.6665], ["O", 0.7681, 0.2958, 0.6692], ["Sc", 0.3145, 0.7111, 0.4703], ["Sc", 0.9681, 0.6186, 0.5669], ["O", 0.448, 0.4399, 0.4109], ["O", 0.3166, 0.1035, 0.7926], ["O", 0.729, 0.8559, 0.4063], ["O", 0.5107, 0.9495, 0.7497], ["O", 0.876, 0.2041, 0.8585], ["Sc", 0.1784, 0.2586, 0.5253], ["Sc", 0.416, 0.4302, 0.604], ["Sc", 0.5919, 0.7345, 0.0372], ["O", 0.4204, 0.1077, 0.0591], ["Sc", 0.4408, 0.7947, 0.6886], ["O", 0.7318, 0.0634, 0.1829], ["O", 0.4924, 0.7867, 0.4948], ["O", 0.68, 0.5802, 0.4128], ["O", 0.3566, 0.613, 0.6201], ["Sc", 0.2375, 0.7603, 0.9773], ["O", 0.1907, 0.1071, 0.4273], ["Y", 0.2832, 0.0756, 0.2443], ["O", 0.5343, 0.6191, 0.8998], ["Sc", 0.191, 0.944, 0.7616], ["Sc", 0.4098, 0.525, 0.9805], ["O", 0.8163, 0.085, 0.4297], ["Y", 0.9151, 0.7869, 0.0009], ["O", 0.5348, 0.8426, 0.2118], ["Sc", 0.7002, 0.1484, 0.5782], ["O", 0.5481, 0.0698, 0.505], ["O", 0.9671, 0.6241, 0.3583], ["Sc", 0.4875, 0.2313, 0.3914], ["O", 0.6021, 0.3089, 0.2178], ["O", 0.8423, 0.9616, 0.8933], ["Sc", 0.5644, 0.0132, 0.1297], ["O", 0.3682, 0.2466, 0.545], ["O", 0.109, 0.7059, 0.117], ["O", 0.1217, 0.4371, 0.1898], ["O", 0.0917, 0.8517, 0.9077], ["O", 0.584, 0.9171, 0.9713], ["O", 0.7419, 0.7358, 0.9112], ["Sc", 0.4185, 0.0838, 0.6333], ["O", 0.6607, 0.5843, 0.1436], ["O", 0.7514, 0.4398, 0.884], ["O", 0.2906, 0.7811, 0.7996], ["O", 0.6582, 0.289, 0.4488], ["O", 0.303, 0.9263, 0.6062], ["Sc", 0.2196, 0.5759, 0.7448], ["Sc", 0.5749, 0.4792, 0.2789], ["Sc", 0.6267, 0.3121, 0.8194], ["Sc", 0.8053, 0.1177, 0.0037], ["O", 0.2791, 0.4026, 0.7295], ["O", 0.1374, 0.7292, 0.5026], ["Sc", 0.6812, 0.5944, 0.7974], ["Sc", 0.0007, 0.4319, 0.3544], ["O", 0.8677, 0.7673, 0.575], ["Sc", 0.4657, 0.2816, 0.1011], ["O", 0.9203, 0.4356, 0.5185], ["Sc", 0.882, 0.9362, 0.5233], ["O", 0.6331, 0.1683, 0.9634], ["O", 0.3498, 0.2653, 0.2626], ["O", 0.987, 0.2603, 0.3013], ["Sc", 0.11, 0.0011, 0.0266], ["Y", 0.7878, 0.2362, 0.2915], ["O", 0.6224, 0.7489, 0.7004], ["Sc", 0.189, 0.2527, 0.8257], ["O", 0.2858, 0.6397, 0.3068], ["O", 0.0462, 0.9697, 0.6351], ["O", 0.7902, 0.5718, 0.6513], ["O", 0.4234, 0.4666, 0.1553], ["O", 0.3995, 0.7038, 0.0577], ["O", 0.2706, 0.8736, 0.3486], ["Sc", 0.4861, 0.0782, 0.8845], ["O", 0.0812, 0.3598, 0.9408], ["O", 0.1738, 0.4129, 0.436], ["O", 0.1614, 0.1517, 0.1092], ["Sc", 0.7986, 0.634, 0.2758], ["Sc", 0.0897, 0.5295, 0.038], ["Sc", 0.9372, 0.066, 0.7703], ["O", 0.0765, 0.252, 0.6833], ["O", 0.471, 0.356, 0.9343], ["O", 0.9515, 0.9864, 0.1059], ["Sc", 0.5587, 0.9219, 0.3918], ["O", 0.26, 0.9093, 0.1004], ["O", 0.5763, 0.4499, 0.6831], ["Sc", 0.6939, 0.719, 0.536]]}, "structure_after_r2scan": {"lattice_angstrom": [[10.96, 0.038, 0.184], [0.038, 11.007, 0.071], [0.184, 0.071, 11.012]], "sites_fractional": [["O", 0.8212, 0.7881, 0.177], ["Y", 0.927, 0.3818, 0.752], ["O", 0.8245, 0.446, 0.2588], ["O", 0.4809, 0.0645, 0.2909], ["O", 0.913, 0.5747, 0.0377], ["O", 0.0072, 0.8978, 0.3672], ["Sc", 0.7884, 0.4498, 0.0645], ["Sc", 0.0433, 0.2786, 0.1241], ["Sc", 0.7305, 0.4318, 0.5468], ["Sc", 0.3615, 0.7904, 0.2073], ["Sc", 0.1604, 0.9389, 0.4846], ["Sc", 0.0971, 0.7377, 0.3072], ["Sc", 0.8535, 0.9429, 0.2612], ["O", 0.5532, 0.176, 0.73], ["O", 0.0929, 0.0815, 0.8617], ["O", 0.0444, 0.5578, 0.7192], ["Sc", 0.6901, 0.892, 0.807], ["O", 0.8585, 0.2737, 0.0917], ["O", 0.2361, 0.5755, 0.9323], ["Sc", 0.2916, 0.4425, 0.2919], ["O", 0.7814, 0.0067, 0.6674], ["O", 0.7677, 0.2936, 0.6648], ["Sc", 0.3165, 0.7048, 0.4681], ["Sc", 0.97, 0.6193, 0.564], ["O", 0.4435, 0.4415, 0.4107], ["O", 0.3146, 0.1029, 0.8001], ["O", 0.7292, 0.8594, 0.408], ["O", 0.5083, 0.9494, 0.7513], ["O", 0.8668, 0.2088, 0.8556], ["Sc", 0.1778, 0.2566, 0.5236], ["Sc", 0.417, 0.4277, 0.6065], ["Sc", 0.5937, 0.7338, 0.038], ["O", 0.4185, 0.1071, 0.0634], ["Sc", 0.4397, 0.7968, 0.6857], ["O", 0.7313, 0.0627, 0.1861], ["O", 0.4909, 0.7855, 0.4961], ["O", 0.6802, 0.5803, 0.4113], ["O", 0.3561, 0.609, 0.6201], ["Sc", 0.239, 0.7603, 0.9797], ["O", 0.1901, 0.1065, 0.4262], ["Y", 0.2831, 0.0775, 0.2408], ["O", 0.5388, 0.6187, 0.9035], ["Sc", 0.1862, 0.9437, 0.7624], ["Sc", 0.4108, 0.5247, 0.982], ["O", 0.8164, 0.0852, 0.4302], ["Y", 0.9142, 0.7906, 0.0003], ["O", 0.5367, 0.8426, 0.2109], ["Sc", 0.6979, 0.1483, 0.5763], ["O", 0.5471, 0.07, 0.5045], ["O", 0.9677, 0.6222, 0.3577], ["Sc", 0.4856, 0.2288, 0.3902], ["O", 0.6041, 0.3084, 0.2185], ["O", 0.8404, 0.9643, 0.893], ["Sc", 0.5668, 0.0148, 0.1286], ["O", 0.366, 0.2457, 0.5469], ["O", 0.1063, 0.7052, 0.1174], ["O", 0.1242, 0.4366, 0.1888], ["O", 0.0932, 0.8528, 0.9108], ["O", 0.5836, 0.9176, 0.9704], ["O", 0.745, 0.7365, 0.9077], ["Sc", 0.4179, 0.0849, 0.6384], ["O", 0.6629, 0.5838, 0.1439], ["O", 0.7545, 0.4411, 0.8825], ["O", 0.2884, 0.7784, 0.7978], ["O", 0.6546, 0.2913, 0.4488], ["O", 0.3033, 0.9316, 0.6085], ["Sc", 0.2185, 0.5756, 0.7473], ["Sc", 0.5764, 0.4776, 0.2808], ["Sc", 0.6327, 0.3095, 0.8198], ["Sc", 0.806, 0.1187, 0.0052], ["O", 0.2776, 0.4009, 0.7339], ["O", 0.1384, 0.7283, 0.5021], ["Sc", 0.6847, 0.5963, 0.7972], ["Sc", 0.0002, 0.4288, 0.3538], ["O", 0.8677, 0.7681, 0.5735], ["Sc", 0.4728, 0.2809, 0.0996], ["O", 0.9232, 0.433, 0.5222], ["Sc", 0.8837, 0.9371, 0.524], ["O", 0.6295, 0.169, 0.9727], ["O", 0.3504, 0.2652, 0.2628], ["O", 0.9874, 0.2586, 0.3001], ["Sc", 0.1109, 0.0028, 0.0265], ["Y", 0.7882, 0.2345, 0.2905], ["O", 0.6216, 0.7497, 0.7], ["Sc", 0.1855, 0.2522, 0.828], ["O", 0.2842, 0.6403, 0.3043], ["O", 0.0447, 0.9687, 0.6358], ["O", 0.7895, 0.5715, 0.6456], ["O", 0.4284, 0.4655, 0.1547], ["O", 0.4002, 0.7042, 0.0575], ["O", 0.2785, 0.8741, 0.3518], ["Sc", 0.4827, 0.0771, 0.8871], ["O", 0.0801, 0.3615, 0.9432], ["O", 0.1711, 0.4117, 0.4343], ["O", 0.1649, 0.1534, 0.1027], ["Sc", 0.8018, 0.6301, 0.2705], ["Sc", 0.0881, 0.5314, 0.0402], ["Sc", 0.9335, 0.0714, 0.7671], ["O", 0.0759, 0.2496, 0.6837], ["O", 0.4745, 0.3571, 0.9332], ["O", 0.9501, 0.989, 0.1048], ["Sc", 0.5567, 0.9221, 0.3912], ["O", 0.2574, 0.9077, 0.1026], ["O", 0.5776, 0.4479, 0.6829], ["Sc", 0.6947, 0.719, 0.534]]}, "run_times": ["r²SCAN and HSE06 on the channel's crystal in our DFT code (8 atoms): 8 s on 16 vCPUs (Intel Xeon).", "melt and quench of the insulator on the channel with PET-MAD, 10 runs (280 atoms): 1,102 to 3,342 s each on 16 vCPUs (AMD EPYC).", "r²SCAN relaxation of the stack in our DFT code, 10 runs (376 atoms): 159 to 550 s each on 16 vCPUs (AMD EPYC, Intel Xeon).", "melt, quench and vibrations of the glass with PET-MAD, on its energy's gradient, 6 runs (105 atoms): 3,135 to 3,228 s each on 4 vCPUs (AMD EPYC).", "r²SCAN relaxation of the glass in our DFT code, 6 runs (105 atoms): 88 to 279 s each on 16 vCPUs (AMD EPYC, Intel Xeon).", "levels of the glass in our DFT code, once with HSE06 and twice with dielectric-dependent PBE0, 6 runs (105 atoms): 255 to 567 s each on 16 vCPUs (AMD EPYC, Intel Xeon)."]}